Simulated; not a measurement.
{"formula": "Y5Sb3", "space_group": "P6_3/mcm", "property": "magnetic ordering temperature, exchange couplings and magnons", "method": {"name": "r²SCAN linear response, with a classical Monte Carlo", "program": "The DFT code and UppASD 6.0.2"}, "notes": ["The spins are turned slightly, with all the electrons free to relax, and the energy is mapped on E = −Σ J e·e over pairs of unit vectors, so a positive J favours parallel spins.", "The model leaves out anisotropy, which can hold a collinear order against a small gain.", "The Curie–Weiss temperature is much rougher than an ordering temperature, and can have the wrong sign where couplings compete.", "A coupling's neighbours are the number of such pairs that an atom of its first site has, on average.", "An element's sites are numbered as they come in the structure.", "The values leave out spin–orbit coupling."], "caution": "Some of these results are doubtful; see the notes after them.", "values": {"curie_temperature_K": null, "mean_field_temperature_K": null, "curie_weiss_temperature_K": 232, "model_keeps_the_order": false, "magnon_bandwidth_meV": null, "mean_spins_with_what_they_induce_μB": {"Y1": 0.62}, "chief_couplings": [{"pair": "Y1–Y1", "distance_Å": 3.15, "neighbours": 2, "J_meV": 29.2}, {"pair": "Y1–Y1", "distance_Å": 5.17, "neighbours": 3, "J_meV": -2.0}, {"pair": "Y1–Y1", "distance_Å": 6.05, "neighbours": 6, "J_meV": 1.0}, {"pair": "Y1–Y1", "distance_Å": 6.3, "neighbours": 2, "J_meV": 4.8}, {"pair": "Y1–Y1", "distance_Å": 9.45, "neighbours": 2, "J_meV": -3.0}, {"pair": "Y1–Y1", "distance_Å": 9.49, "neighbours": 12, "J_meV": 0.6}]}, "structure": {"cell": {"a": 8.953, "c": 6.298}, "sites": [["Y", "4d", "1/3", "2/3", 0], ["Y", "6g", 0.2485, 0, 0.25], ["Sb", "6g", 0.6125, 0, 0.25]], "relaxed_in": "r²SCAN+rVV10", "starting_structure": "a calculated one from the Materials Project"}, "ground_state": {"method": "r²SCAN+rVV10", "program": "dft", "energy_above_hull_meV_per_atom": 0, "magnetic_order": "ferromagnetic", "kind_of_order_is_decided_in_this_method": false}, "notes_on_the_results": {"notes": ["In this calculation it is a metal. The moment on Y2 (0.12 μB) counts as induced, and not as a spin. Induced moments are by Hirshfeld's partitioning.", "All of one atom's couplings add up to: Y1 +60.0 meV. The model fades them out between 12 and 24 Å, and each sum is of the faded ones, though the chief couplings are given whole.", "Cooled in UppASD, the model ends in another collinear order, 1.4 meV per spin below this order. That gain is 4.4% of the cooled state's energy. In that state the Y1–Y1 pairs at 5.17 Å that are parallel in this order have a mean cosine of −1.00, and the Y1–Y1 pairs at 6.05 Å that are parallel in this order have a mean cosine of −1.00.", "In a classical Monte Carlo (UppASD) the cooled state orders at 48 K, against 243 K in mean field. Since that state isn't the collinear order that was calculated, neither of its temperatures is given as a value. Couplings from small turns may not hold so far from the calculated order, so they suggest only that turning some spins would lower it. Moments this small change their size as they turn, which the model leaves out, so the temperatures may be wrong by a factor of two or more.", "The response is on a k-mesh of 288 points, with a smearing of 0.1 eV.", "A metal's distant couplings converge slowly. In our test on 142 metals of up to 16 atoms, by the force theorem, a k-mesh 1.5 times as fine, with the couplings faded out by 36 Å, changed the mean-field temperature by a median 1%. It changed those stiffnesses and magnon speeds that we would give as values by a median 3%, and one in ten by over 14%, and it reversed the order's stability against small turns in 9 of the metals.", "The remaining notes are on the crystal's structure and ground state.", "Learned potentials relaxed some other structures of this formula and put them higher, and DFT didn't calculate them, so one may still be lower.", "The magnetic order is undecided, since the lowest states are too close to rank with confidence. DFT often gives a metal weak moments that the real one lacks, so this one's may not be real."]}, "run_times": {"this_property": ["r²SCAN single point (16 atoms, 45 k-points, spin-polarised, light settings): 17 s on 4 vCPUs (AMD EPYC).", "r²SCAN single point with exchange couplings (16 atoms, 288 k-points, spin-polarised): 7.0 min on 16 vCPUs (Intel Xeon).", "UppASD, classical Heisenberg Monte Carlo temperature scan with the model's ground state (4 spins and 1,078 couplings per cell, supercells of some thousands of spins): 4.8 min on 2 vCPUs (Intel Xeon).", "Together these used 2.0 vCPU-hours."]}}